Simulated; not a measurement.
{"formula": "Li2PdF6", "space_group": "P4_2/mnm", "property": "Bader charges", "method": {"name": "r²SCAN, with Bader's analysis of the density", "program": "our DFT code", "known_error": "In our tests on over 100 crystals, our DFT code's and VASP's mean charges of an element differed by 0.01 e in the median, and by about 0.3 e at most, in perchlorates, where our DFT code's match a calculation with all the electrons."}, "notes": ["A Bader charge is not an oxidation state: in a salt it's usually smaller, and in an alloy it also counts how the atoms share the space.", "Our own script averages the atoms' charges, and gives any maximum of the density on a bond between two like atoms of a non-metal or metalloid to those atoms.", "The remaining notes are on the crystal's structure and ground state.", "In our tests on compounds of Rh, Ir, Pd, Pt or Au with oxygen or a halogen, the gap in r²SCAN was typically 30 to 50% narrower than HSE06's, which may itself be too wide."], "structure": {"cell": {"a": 4.614, "c": 9.011}, "sites": [["Li", "4e", 0, 0, 0.3363], ["Pd", "2a", 0, 0, 0], ["F", "4f", 0.2939, 0.2939, 0], ["F", "8j", 0.3064, 0.3064, 0.3397]], "relaxed_in": "r²SCAN", "starting_structure": "a calculated one from the Materials Project"}, "values": {"mean_charges_e": {"Li": 0.92, "Pd": 1.91, "F": -0.63}, "mean_basin_volumes_Å3": {"Li": 2.9, "Pd": 10.3, "F": 13.3}}, "ground_state": {"method": "r²SCAN", "program": "our DFT code", "energy_above_hull_meV_per_atom": 0, "magnetic_order": "none"}, "run_times": {"this_property": ["Our DFT code, r²SCAN single point with Bader charges (18 atoms, 192 k-points): 12 s on 4 vCPUs (AMD EPYC)."]}}